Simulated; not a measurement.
{"formula": "La6PdCl11", "space_group": "C2/m", "property": "electric field gradients and quadrupole couplings", "method": {"name": "r²SCAN+rVV10", "program": "dft", "known_error": "In our tests on 74 crystals, none a known magnet or with a U, 83 quadrupole couplings lay typically 10% from the measured ones, but small ones can be far off, and in four salts with nearly degenerate d orbitals Fe's Mössbauer splittings were mostly 1.6 to 3 times too large."}, "notes": ["The gradients are for atoms at rest. Vzz is the tensor's principal value of largest size. A coupling is the size of eQVzz/h, for the isotope's tabulated quadrupole moment Q (Stone, IAEA, INDC(NDS)-0833, 2021). A site's number counts its element's sites in the structure's order.", "The gradients are those of the magnetic state, whose order, uneven filling of the orbitals or slight distortion can give a site a gradient or an asymmetry that the structure's symmetry forbids. Where it makes a site's atoms differ, the largest is given. An NQR line leaves out the hyperfine field of that order, which would split it.", "The remaining notes are on the crystal's structure and ground state.", "r²SCAN+rVV10 can choose the wrong magnetic order, or give one to a crystal that really has none."], "caution": "Some of these results are doubtful; see the notes after them.", "structure": {"cell": {"a": 10.411, "b": 12.876, "c": 7.5, "beta": 94.7}, "sites": [["La", "4i", 0.2015, 0, 0.245], ["La", "8j", 0.1384, 0.1564, 0.7672], ["Pd", "2a", 0, 0, 0], ["Cl", "2c", 0, 0, 0.5], ["Cl", "4i", 0.3119, 0, 0.6335], ["Cl", "8j", 0.1248, 0.2181, 0.3625], ["Cl", "8j", 0.1509, 0.356, 0.9455]], "relaxed_in": "r²SCAN+rVV10", "starting_structure": "a guess, made by putting other elements into another crystal's structure, and relaxing or resizing it with learned potentials"}, "values": {"sites": {"La1": {"Vzz_1e21_V_per_m2": 5.46, "asymmetry": 0.89, "isotope": "139La", "quadrupole_coupling_size_MHz": 27.2, "highest_NQR_line_MHz": 5.33}, "La2": {"Vzz_1e21_V_per_m2": -4.43, "asymmetry": 0.82, "isotope": "139La", "quadrupole_coupling_size_MHz": 22.1, "highest_NQR_line_MHz": 4.38}, "Pd": {"Vzz_1e21_V_per_m2": null}, "Cl1": {"Vzz_1e21_V_per_m2": 2.08, "asymmetry": 0.24, "Vzz_axis": "at 58° to its shortest bond (to La)", "isotope": "35Cl", "quadrupole_coupling_size_MHz": 4.1, "highest_NQR_line_MHz": 2.07}, "Cl2": {"Vzz_1e21_V_per_m2": -2.01, "asymmetry": 0.44, "Vzz_axis": "at 72° to its shortest bond (to La)", "isotope": "35Cl", "quadrupole_coupling_size_MHz": 3.98, "highest_NQR_line_MHz": 2.05}, "Cl3": {"Vzz_1e21_V_per_m2": 1.3, "asymmetry": 0.53, "Vzz_axis": "at 28° to its shortest bond (to La)", "isotope": "35Cl", "quadrupole_coupling_size_MHz": 2.57, "highest_NQR_line_MHz": 1.34}, "Cl4": {"Vzz_1e21_V_per_m2": -3.31, "asymmetry": 0.45, "Vzz_axis": "at 64° to its shortest bond (to La)", "isotope": "35Cl", "quadrupole_coupling_size_MHz": 6.54, "highest_NQR_line_MHz": 3.38}}}, "ground_state": {"method": "r²SCAN+rVV10", "program": "dft", "energy_above_hull_meV_per_atom": 5, "magnetic_order": "ferromagnetic", "kind_of_order_is_decided_in_this_method": false}, "notes_on_the_results": {"notes": ["In 10²¹ V/m², Vzz comes out as +28.0 (asymmetry 0.09) at Pd. That isn't given as a value, since it's what is left of large parts that cancel, on which our codes have disagreed.", "By Löwdin's projections, Cl1's p orbital along the axis of Vzz holds 1.76 electrons, and the two across it 1.80 each on average; Cl2's p orbital along the axis of Vzz holds 1.84 electrons, and the two across it 1.80 each on average; Cl4's p orbital along the axis of Vzz holds 1.84 electrons, and the two across it 1.78 each on average. These counts move charge from anions to cations, so they compare only between sites with like neighbours, and to about 0.03 electron. In our tests an imbalance of under 0.2 electron followed the gradient poorly.", "Where the asymmetry is near 1, Vzz's sign and axis say little.", "The remaining notes are on the crystal's structure and ground state.", "The magnetic order is undecided, since a rougher run with opposed spins, which are slight within the atomic spheres, ended near or below parallel spins and wasn't followed up.", "In r²SCAN+rVV10, a gap as narrow as this crystal's is often half the real one, or less."]}, "run_times": {"this_property": ["r²SCAN+rVV10 single point with electric field gradients (18 atoms, 80 k-points, spin-polarised): 99 s on 16 vCPUs (Intel Xeon).", "r²SCAN+rVV10 single point (18 atoms, 80 k-points, spin-polarised): 81 s on 16 vCPUs (Intel Xeon).", "Together these used 48 vCPU-minutes."]}}